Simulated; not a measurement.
{"formula": "Hf2Ta2Rh", "space_group": "I4/mmm", "property": "orbital make-up of the electronic states", "method": {"name": "r²SCAN, with Löwdin's projections of the states", "program": "our DFT code", "known_error": "In our tests on 61 crystals, our DFT code and VASP agreed within 0.05 eV on a centre and 1 point on a share nine times in ten, but another choice of orbitals often changes a share by 10 to 60% of itself, and typically moves a centre by 0.1 eV, or by 0.3 for an early metal's d and 0.7 for a metal's p."}, "notes": ["Our DFT code projects the states on free atoms' orbitals, made orthogonal by Löwdin's method, and our own script averages over energy, so counts and shares are approximate.", "A shell's centre is the mean energy of the middle 80% of its filled states, over all its element's atoms, and its marks are the means around their 10% and 90% points. Its count includes its share of the bonds, so a formally empty shell has one too.", "Energies are from the Fermi level, and states are counted down to −12 eV, or −17 for Hf 5d and Ta 5d. A shell may have gaps between its marks, so its centre is a mean and needn't be a level. Weight in a distant band can pull a mark far out, and the centre too.", "Densities of states are of both spins, and are converged to about 5%, except beside narrow peaks and in dips. Those at the Fermi level are averaged over about 0.1 eV, so beside a steep edge they take in its tail.", "The rest of the states lies in shells that aren't named, such as most elements' outer s, or in no orbital, as between the atoms. Most metals' empty p shells aren't projected on, so their neighbours' counts and shares take in part of that weight.", "These states are calculated without spin–orbit coupling, which would split Hf 5d and Ta 5d."], "values": {"filled_shells": {"Hf 5d": {"electrons_per_atom": 3.0, "centre_eV": -2.14, "lower_mark_eV": -4.2, "upper_mark_eV": -0.3}, "Ta 5d": {"electrons_per_atom": 4.1, "centre_eV": -1.64, "lower_mark_eV": -3.7, "upper_mark_eV": -0.3}, "Rh 4d": {"electrons_per_atom": 8.3, "centre_eV": -3.01, "lower_mark_eV": -4.3, "upper_mark_eV": -1.4}}, "states_at_the_fermi_level_per_eV_per_atom": 0.93, "mean_states_per_eV_per_atom_in_ranges_from_the_fermi_level": {"−1.5 to 0 eV": 1.11, "−0.3 to 0 eV": 1.08, "0 to 0.3 eV": 0.8, "0 to 1.5 eV": 0.65}, "shares_at_the_fermi_level_percent": {"Ta 5d": 43, "Hf 5d": 33, "Rh 4d": 9, "the rest": 15}, "states_at_the_fermi_level_per_eV_per_atom_of_its_element": {"Hf 5d": 0.77, "Ta 5d": 0.99, "Rh 4d": 0.43}}, "structure": {"cell": {"a": 3.313, "c": 16.685}, "sites": [["Hf", "4e", 0, 0, 0.4035], ["Ta", "4e", 0, 0, 0.2043], ["Rh", "2a", 0, 0, 0]], "relaxed_in": "r²SCAN", "starting_structure": "a calculated one from the Alexandria database"}, "ground_state": {"method": "r²SCAN", "program": "our DFT code", "energy_above_hull_meV_per_atom": 18, "magnetic_order": "none"}, "notes_on_the_results": {"notes": ["Within 1.5 eV of the Fermi level the density of states, per eV and atom and averaged over about 0.1 eV, is highest (1.43) at −0.75 eV. It stays above half of that from −1.28 to +0.28 eV. Within 1.5 eV of the Fermi level it is lowest (0.52) at +0.85 eV."]}, "run_times": {"this_property": ["Our DFT code, r²SCAN single point with density of states (5 atoms, 11×11×11 k-mesh, 20×20×20 k-mesh for the density of states): 15 s on 16 vCPUs (AMD EPYC)."]}}